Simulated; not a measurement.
{"what": "Modifying a surface, as before an etch: added HF, on GaN(0001), with three F for every four top Ga atoms", "coverage": "6 HF molecules in the cell, which is 5.7 per nm², or 1/2 for each (1×1) cell of the unreconstructed face", "series": "The coverage changes, through 1, 2, 4, 6 and 8 in the cell.", "method": "Plane-wave PAW DFT in our DFT code, with a smooth cutoff centred on 570 eV, a Γ-centred 2×2 mesh, a dipole correction, and Gaussian smearing of 0.02 eV, extrapolated to zero. Slabs and gases were relaxed in r²SCAN+rVV10. RPBE, rev-vdW-DF2 and HSE06 are single points on the r²SCAN+rVV10 structures and lattice, and of those only rev-vdW-DF2 has dispersion. The cell keeps the untreated lattice, so a modified layer can be strained. Energies have no zero-point, thermal or spin–orbit terms, and none is a barrier. Each slab's energy had a search for lower electronic states, spin-polarised ones included (a lighter one in HSE06). Each gas is the lowest of a few shapes, in each functional's own lowest spin, which needn't be the measured ground state.", "starting_surface": "Ga₄₈F₉H₉N₄₈, over 104.9 Å². The slab was cut from the bulk crystal, with 4 bilayers, and H on three in four of the back's N atoms, which fills its bands. The lowest 2 bilayers and those H are held. The top's arrangement is the lowest in DFT of several that annealing with the learned potential PET-MAD-S proposed. The slab is undoped, so the field of the crystal's spontaneous polarisation isn't screened by carriers. In the pattern that was calculated for this cell, two F in three lean into uneven bridges.", "search": "Basin hopping with short anneals, on the learned potentials PET-MAD-XS and PET-MAD-S (1.6), which have no spin, tried 10,408 structures, with the added atoms on the surface, in its bonds and beneath it. From the lowest, 200 more were tried on another learned potential. The lowest structures on like materials and at a neighbouring coverage (after a further search) were also tried here, first on a learned potential. The structure shown was missed by this coverage's own search, and made from the lowest on a material with other elements of the same groups. The surface's own atoms could move, but none was added or lost. A structure didn't count if a molecule had come off (but for a hydride that hydrogen bonds hold), if two like added atoms had bonded, if one lay among the held atoms, or if it stood over 6 Å above the starting top. DFT calculated 24 of them and relaxed 22, with PET-MAD-S choosing the optimiser's steps. The lowest in this cell needn't be the real surface's form, nor one that it can reach.", "known_errors": "This surface's values haven't been checked against measurements. On elemental metals, r²SCAN+rVV10 overbound 14 measured adatoms by a mean 12% of their bonds (0.41 eV), and RPBE erred by 5%. Against nine measured enthalpies of reactions among main-group gases, the bare electronic energies were off by a mean 2% (0.16 eV) in r²SCAN+rVV10, 8% in RPBE, 5% in rev-vdW-DF2 and 2% in HSE06. Against four of tungsten's fluorides, which also lack spin–orbit coupling, r²SCAN+rVV10 overbound by a mean 7% (0.9 eV). Removal energies haven't been checked against measurements, and aren't etch rates. They can jump by several eV between coverages, with how well the hole heals. Of about 1,600 whose remaining atoms another calculation also reached, a fifth were over 10% lower with the rest in its lowest known form. RPBE's removal energies can be far below the others'. In one test each on Si, TiN and HfO₂, relaxing the slabs in RPBE at its own volume raised them by 1, 5 and 19% (up to 0.65 eV), which closed under a fifth of that difference. A second search, twice as hard and from another seed, ended over 0.05 eV a cell above or below the first in 3 of 78 plain overlayers, and in 33 of 76 rebuilt layers. Those 33 differed by a median 3% of the mean reaction energy (0.04 eV), and four by over 10%. On the same structures and one k-point, VASP differed from our DFT code by a mean 0.7% in both 173 reaction energies (0.01 eV) and 100 removal energies (0.03 eV). Lower structures can still have been missed. A rebuilt layer's shift of levels depends on the structure that its search ended in, which all the methods share. In 76 such layers a second search moved it by a mean 22% (0.24 eV) in r²SCAN+rVV10, and by up to 2 eV, with a change of sign. It moved 78 plain overlayers' shifts by a mean 4%, and seven of those by 0.05 to 0.5 eV.", "lowest_structure_in_r²SCAN+rVV10": "Back bonds broken in the cell: 12 (4 of them to the starting surface's bridging OH, NHₓ or F). Added atoms that lie beneath a neighbour, other than H on N, O or a halogen: 3. Atoms other than H, N, O, S and halogens that lie over 1.2 Å from the starting places that they best match: 2 Ga (up to 5.5 Å; 2 lifted by over 1.5 Å, and at most 3.0). Still whole: 0 of the 6 HF. New bonds among the surface's own atoms: 1 Ga–N and 2 Ga–F. Formed, and still on the surface: 1 NH₃ (1 bonded to an atom of the surface).", "reaction_energies_eV (negative is downhill)": [{"reaction": "HF(g) → HF(surface, split or whole)", "mean_from_the_starting_surface": {"r²SCAN+rVV10": -1.59, "RPBE": -1.09, "rev-vdW-DF2": -1.32, "HSE06": -1.39}, "methods_on_its_sign": "they agree", "mean_from_4_to_6_in_the_cell": {"r²SCAN+rVV10": -1.37, "RPBE": -1.47, "rev-vdW-DF2": -1.17, "HSE06": -1.53}}], "taking_off_an_atom": {"about": "The energy to take one atom of the surface into the gas, alone or with ligands from within 5 Å. PET-MAD-S ranked up to 12 unlike atoms that have enough within that reach, mostly with only their own and the nearest others, and DFT relaxed what the easiest of those left behind. That had no further search, so each value is an upper bound on its reaction's energy in this cell. A lone atom was taken from a modified site. Bonds and moves are net changes, since a like atom can drop into the hole. Only these products were tried.", "from_this_surface": [{"leaves_as": "GaF₃(g)", "its_unpaired_electrons_in_r²SCAN+rVV10": 0, "energy_eV": {"r²SCAN+rVV10": 2.91, "RPBE": 1.07, "rev-vdW-DF2": 2.19, "HSE06": 2.04}, "methods_on_the_sign": "they agree", "bonds_cut": {"Ga–F": 4}, "net_bonds_gained_by_the_rest": {"Ga–F": -1}, "its_ligands": "It had 3 of its 3 ligands already.", "atoms_tried": 2, "largest_move_of_the_rest_Å": 0.96}, {"leaves_as": "NH₃(g)", "its_unpaired_electrons_in_r²SCAN+rVV10": 0, "energy_eV": {"r²SCAN+rVV10": 1.87, "RPBE": 1.3, "rev-vdW-DF2": 1.73, "HSE06": 1.61}, "methods_on_the_sign": "they agree", "bonds_cut": {"Ga–N": 1}, "its_ligands": "It had 3 of its 3 ligands already.", "atoms_tried": 1, "largest_move_of_the_rest_Å": 1.26, "with_the_rest_in_its_lowest_known_form": {"about": "Another calculation reached a lower structure of the remaining atoms, by taking NH₃ off the surface with added HF (6 in the cell), in another structure of that surface. Getting there from this one may take several hops, which weren't calculated.", "energy_eV": {"r²SCAN+rVV10": 1.49, "RPBE": 2.42, "rev-vdW-DF2": 1.48, "HSE06": 2.43}}}]}, "the_modified_layer": {"about": "All in r²SCAN+rVV10, as means over each group. For the surface's own atoms, two numbers are the values before and after the modification. Bonds are judged by distance. A back bond joins two of the starting surface's atoms, other than H and terminal groups, and counts as broken once it's 25% longer or another atom has gone into it. ICOHP (more negative for a stronger covalent bond, and not a bond energy) and the bond order ICOBI come from our DFT code's own, still provisional projection, and compare only between bonds of the same elements. Bader's charges are left out where their basins are in doubt. Löwdin's depend on the projection, and show only trends. The starting surface already has atoms like the added ones, so which count as added, here and in the structure, goes only by matching their places, and differs from the net change. That also counts any contact that has only slipped across our limit for a bond, with hardly a move.", "added_atoms": [{"atoms": "3 F, bonded to 1 Ga", "height_over_those_Å": 1.35, "Bader_charge_e": -0.72, "Löwdin_charge_e": -0.49, "F–Ga": {"length_Å": 1.735, "ICOHP_eV": -7.42, "ICOBI": 0.71}}, {"atoms": "3 F, bonded to 2 Ga, with at least one of those over 0.6 Å above it", "height_over_those_Å": 0.36, "Bader_charge_e": -0.77, "Löwdin_charge_e": -0.44, "F–Ga": {"length_Å": 1.948, "range_Å": [1.84, 2.16], "ICOHP_eV": -4.43, "ICOBI": 0.39}}, {"atoms": "6 H, bonded to 1 N", "height_over_those_Å": 0.26, "Bader_charge_e": 0.42, "Löwdin_charge_e": 0.34, "H–N": {"length_Å": 1.02, "ICOHP_eV": -8.99, "ICOBI": 0.85}}], "net_change_in_the_count_of_F_atoms, by_their_bonds_to_atoms_other_than_H": {"F with 1": 3, "F with 2": 2, "F with 3": 1}, "lowest_and_highest_added_atom_over_the_starting_top_Å": [-2.68, 2.98], "mean_distance_to_the_nearest_like_added_atom_Å": {"H": 1.95, "F": 2.83}, "the_surface's_atoms": [{"atoms": "3 Ga, bonded to 1 F of the added atoms", "rise_Å": 0.0, "Bader_charge_e": [1.75, 1.79], "change_of_Löwdin_charge_e": 0.03, "back_bonds_an_atom": {"before": 4.0, "kept": 3.3, "broken": 0.7}, "kept_back_bonds": {"to": "F, N", "length_Å": [1.939, 1.958], "ICOHP_eV": [-5.6, -5.47], "ICOBI": [0.641, 0.631]}}, {"atoms": "1 Ga, bonded to 2 F of the added atoms", "rise_Å": 0.17, "Bader_charge_e": [1.79, 1.92], "change_of_Löwdin_charge_e": 0.1, "back_bonds_an_atom": {"before": 5.0, "kept": 3.0, "broken": 2.0}, "kept_back_bonds": {"to": "F, N", "length_Å": [2.033, 1.957], "ICOHP_eV": [-4.51, -4.87], "ICOBI": [0.522, 0.529]}}, {"atoms": "2 lifted Ga, bonded to 2 F of the added atoms", "rise_Å": 2.93, "Bader_charge_e": [1.79, 2.16], "change_of_Löwdin_charge_e": 0.37, "back_bonds_an_atom": {"before": 3.5, "kept": 0.5, "broken": 3.0, "new": {"F": 0.5, "N": 0.5}}, "kept_back_bonds": {"to": "F", "length_Å": [1.954, 1.954], "ICOHP_eV": [-4.33, -4.13], "ICOBI": [0.404, 0.335]}}, {"atoms": "3 N, bonded to 1 H of the added atoms", "rise_Å": 0.06, "Bader_charge_e": [-1.65, -1.49], "change_of_Löwdin_charge_e": 0.05, "back_bonds_an_atom": {"before": 4.0, "kept": 3.0, "broken": 1.0}, "kept_back_bonds": {"to": "Ga", "length_Å": [1.932, 1.947], "ICOHP_eV": [-5.8, -5.58], "ICOBI": [0.668, 0.643]}}, {"atoms": "1 lifted N, bonded to 3 H of the added atoms", "rise_Å": 4.46, "Bader_charge_e": [-1.61, -1.15], "change_of_Löwdin_charge_e": 0.14, "back_bonds_an_atom": {"before": 4.0, "kept": 0.0, "broken": 4.0, "new": {"Ga": 1.0}}}], "broken_back_bonds_in_the_cell": 12}, "levels_eV": {"about": "The edges are the highest filled and lowest empty levels on the mesh, from the vacuum over the top face. The whole slab's are often states of its untreated back, so the upper half's take only levels with a third or more of their weight above about the starting slab's middle, and can jump by 1 eV or more as a level crosses that share. They are a thin slab's, which may be surface states, and aren't the bulk's ionisation energy or electron affinity.", "edges": {"r²SCAN+rVV10": {"before": {"whole_slab": [-8.38, -5.87], "upper_half": [-8.38, -5.87]}, "after": {"whole_slab": [-7.69, -5.48], "upper_half": [-7.69, -4.59]}}, "HSE06": {"before": {"whole_slab": [-8.98, -5.65], "upper_half": [-8.98, -4.97]}, "after": {"whole_slab": [-8.36, -5.36], "upper_half": [-8.36, -4.52]}}}, "rise_of_the_vacuum_level_over_the_held_atoms'_potential": {"r²SCAN+rVV10": -0.28, "RPBE": -0.3, "rev-vdW-DF2": -0.36, "HSE06": -0.21}}, "other_structures": {"others_that_r²SCAN+rVV10_relaxed_to_within_0.01_to_0.2_eV_a_cell": 0, "some_with_other_sites_or_bonds (which needn't be the next lowest)": [{"r²SCAN+rVV10_energy_above_this_one_eV_a_cell": 0.39, "added_atoms": "3 F bonded to 1 Ga and 1 H; 3 H bonded to 1 N; 2 H bonded to 2 F; 1 F bonded to 1 Ga; 1 F bonded to 2 Ga; 1 F bonded to 2 Ga, with at least one of those over 0.6 Å above it; 1 H bonded to 1 F. Broken bonds of the surface's own: 7. New ones: 2."}, {"r²SCAN+rVV10_energy_above_this_one_eV_a_cell": 0.47, "added_atoms": "6 H bonded to 1 N; 3 F bonded to 2 Ga, with at least one of those over 0.6 Å above it; 1 F bonded to 1 Ga; 1 F bonded to 1 Ga, with at least one of those over 0.6 Å above it; 1 F bonded to 2 Ga. Broken bonds of the surface's own: 11. New ones: 3."}, {"r²SCAN+rVV10_energy_above_this_one_eV_a_cell": 0.47, "added_atoms": "3 H bonded to 1 N; 2 F bonded to 1 Ga and 1 H; 2 F bonded to 2 Ga; 2 H bonded to 2 F; 1 F bonded to 1 Ga; 1 F bonded to 2 Ga, with at least one of those over 0.6 Å above it; 1 H bonded to 1 F. Broken bonds of the surface's own: 7. New ones: 2."}]}, "structure": {"about": "Relaxed in r²SCAN+rVV10, in Cartesian Å, and without its 57 deepest atoms.", "cell": [[11.006, 0.0, 0.0], [-5.503, 9.531, 0.0], [0.0, 0.0, 31.0]], "added": ["H -5.11 9.28 16.15", "F 0.05 6.24 15.74", "F 6.06 6.68 15.57", "H 1.70 0.50 15.49", "H 0.28 0.48 14.67", "F -1.34 5.07 13.22", "F 5.21 7.97 13.21", "F 6.93 0.84 12.92", "H 8.36 3.08 11.19", "H 6.78 3.97 11.10", "H 4.07 2.33 11.05", "F 6.63 1.54 10.49"], "others": ["N -4.61 9.46 15.29", "F -2.35 7.26 14.89", "Ga -4.20 7.71 14.37", "Ga -0.72 6.54 14.24", "F -0.78 1.39 13.20", "F 4.59 4.80 13.17", "F 1.76 3.06 13.16", "F 0.90 6.14 13.14", "F -0.77 8.02 13.11", "F 7.23 6.32 13.07", "F -3.39 8.99 13.05", "F 2.71 7.90 12.66", "Ga 1.93 9.39 11.58", "Ga 1.82 6.43 11.49", "Ga 4.53 7.91 11.46", "Ga -0.85 1.52 11.43", "Ga 4.55 4.76 11.42", "Ga 1.82 3.16 11.41", "Ga -0.89 4.83 11.37", "Ga -3.62 9.49 11.26", "Ga -3.67 6.39 11.24", "Ga -0.93 8.07 11.22", "N -1.71 3.17 10.80", "N 0.93 4.78 10.78", "N 3.64 6.32 10.77", "N 9.19 0.00 10.76", "N 0.94 1.56 10.74", "N -1.82 6.38 10.74", "N 3.64 3.20 10.73", "N 0.91 7.98 10.72", "N 6.37 4.81 10.71", "N 6.36 7.93 10.69", "N 3.63 0.02 10.67", "Ga 3.67 9.53 8.83", "Ga 3.66 6.35 8.82", "Ga 0.93 4.77 8.82", "Ga -1.83 3.17 8.81", "Ga 3.66 0.01 8.80", "Ga 0.92 1.58 8.80", "Ga 0.93 7.95 8.79", "Ga 3.67 3.17 8.79", "Ga -1.83 6.37 8.77", "Ga 6.40 7.95 8.77", "Ga 6.41 4.76 8.76", "Ga 6.42 1.58 8.66", "N -0.92 4.76 8.16", "N 10.09 1.59 8.15", "N 7.35 3.18 8.15", "N 1.83 3.18 8.15", "N 1.83 6.35 8.15", "N 7.33 6.35 8.14", "N 4.56 7.94 8.14", "N 4.58 4.76 8.14", "N 4.59 1.60 8.13", "N 1.85 9.52 8.13", "N -0.90 7.95 8.13", "N 1.82 0.01 8.12"]}, "second_code": {"method": "r²SCAN+rVV10 single points on the same structures, in our DFT code and in VASP (600 eV), in eV. Both use one k-point, so they compare the codes and aren't converged values.", "HF(g) → HF(surface, split or whole)": {"our DFT code": -1.6, "VASP": -1.57}, "taking off GaF₃(g)": {"our DFT code": 2.91, "VASP": 2.93}}, "run_times": ["r²SCAN+rVV10 relaxation of the starting surface in our DFT code, with other functionals' single points (114 atoms): 426 s on 16 vCPUs (AMD EPYC).", "r²SCAN+rVV10 relaxations of a gas in our DFT code, with other functionals' single points, 3 runs (2 to 4 atoms): 56 to 1,851 s each on 8 vCPUs (AMD EPYC, Intel Xeon).", "relaxations with the treatment undone, on the learned potential PET-MAD-S (1.6): 33 s on 16 vCPUs (AMD EPYC 9755).", "HSE06 single points in our DFT code, from r²SCAN+rVV10's states, 2 runs (114 to 126 atoms): 50 to 87 s each on one H100.", "basin hopping on the learned potentials PET-MAD-XS and PET-MAD-S (1.6), 4 runs (126 atoms): 2,649 to 3,773 s each on 16 vCPUs (AMD EPYC, Intel Xeon).", "relaxations with a learned potential, and not DFT, 4 runs (126 atoms): 2 to 28 s each on one shared H100.", "r²SCAN+rVV10 relaxations of a coverage's candidates in our DFT code, with other functionals' single points, 3 runs (126 atoms): 697 to 2,185 s each on 16 vCPUs (AMD EPYC, AMD EPYC 9755).", "r²SCAN+rVV10 relaxations of the surfaces that products leave behind, in our DFT code, with other functionals' single points (122 atoms): 1,871 s on 16 vCPUs (Intel Xeon 6975P-C).", "single point with r²SCAN+rVV10 in our DFT code, 3 runs (114 to 126 atoms): 94 to 104 s each on 16 vCPUs (AMD EPYC, AMD EPYC 9755)."]}